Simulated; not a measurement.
{"formula": "MnAl", "space_group": "P4/mmm", "property": "relaxed structure and formation energy", "method": {"name": "r²SCAN", "program": "dft", "known_error": "On magnetic metals in our tests, it missed measured formation enthalpies by 0.08 eV per atom and volumes by 2% on average."}, "notes": ["A learned potential took the relaxation's first steps, and DFT finished it. No distortion of lower symmetry was looked for, except any that an order of spins or orbitals brings, so the crystal may be unstable against one.", "The hull is built from a list of measured and predicted phases of these elements, in the same method. Most of those were relaxed by a learned potential and then loosely by DFT, which in a few left the potential's cell as it was.", "In our tests the cohesive energies of 22 transition metals missed by 0.4 eV per atom on average, and a compound carries its elements' errors in proportion.", "The states at the Fermi level are averaged over about 0.1 eV.", "The formation energy is relative to antiferromagnetic δ-Mn (lower in r²SCAN than its usual form) and fcc Al.", "r²SCAN can give a metal moments that are too large, or that the real one lacks, and can choose the wrong order.", "r²SCAN's large moments on Mn made several metals' volumes over 5% too large in our tests."], "structure": {"cell": {"a": 2.786, "c": 3.578}, "sites": [["Mn", "1a", 0, 0, 0], ["Al", "1d", 0.5, 0.5, 0.5]], "relaxed_in": "r²SCAN", "before_relaxation": {"source": "a calculated one from the Materials Project", "space_group": "P4/mmm", "cell": {"a": 2.714, "c": 3.642}, "sites": [["Mn", "1a", 0, 0, 0], ["Al", "1d", 0.5, 0.5, 0.5]]}}, "values": {"formation_energy_eV_per_atom": -0.324, "energy_above_hull_meV_per_atom": 0, "cohesive_energy_eV_per_atom": 3.73, "band_gap_eV": 0.0, "states_at_fermi_level_per_eV_per_atom": 0.36, "unenhanced_sommerfeld_coefficient_mJ_per_K2_per_mol_of_atoms": 0.85, "density_g_per_cm3": 4.9, "volume_Å3_per_atom": 13.89, "magnetic_order": "antiferromagnetic", "kind_of_order_is_decided_in_this_method": true, "net_moment_μB_per_formula_unit": 0.0, "dimensions_of_bonding": 3, "is_polar": false, "nearest_neighbours_Å": {"Mn–Al": 2.66}, "neighbours": {"Mn": "8 Al at 2.66 Å and 4 Mn at 2.79 Å [cuboctahedron]", "Al": "8 Mn at 2.66 Å and 4 Al at 2.79 Å [cuboctahedron]"}, "lowest_mixture_of_other_formulas": [{"formula": "Mn3Al5", "space_group": "I4/mmm", "share_of_atoms": 0.5, "formation_energy_eV_per_atom": -0.283, "structure_is_from": "Alexandria"}, {"formula": "Mn5Al3", "space_group": "Cmmm", "share_of_atoms": 0.5, "formation_energy_eV_per_atom": -0.234, "structure_is_by_analogy": true}], "energy_above_that_mixture_meV_per_atom": -66}, "measured": ["The measured magnetic order is ferromagnetic (quoted by Kota and Sakuma, arXiv:1307.5961, 2013).", "The measured Curie temperature is 650 K (quoted by Kurichenko et al., arXiv:2007.02177, 2020).", "The measured magnetocrystalline anisotropy constant is 1.7 MJ/m³ (quoted by Kurichenko et al., arXiv:2007.02177, 2020).", "A real order can be non-collinear, or repeat over a longer distance than any of the few arrangements that are calculated.", "Measured on MnAl (τ (L1_0), P4/mmm): density 5.2 g/cm³.", "Measured on MnAl (phase not stated): formation enthalpy -0.225 eV/atom.", "Measured on MnAl (phase not stated): formation enthalpy -43.4 kJ/mol, or -0.225 eV/atom."], "notes_on_the_results": {"notes": ["Learned potentials relaxed some other structures of this formula and put them higher, and DFT didn't calculate them. The nearest is in space group R-3m, and is estimated to lie about 80 meV per atom higher.", "The relaxed crystal is itself among the listed phases, one from the Materials Project, and the Materials Project or the COD lists a sample in its space group."]}, "run_times": {"relaxation_and_ground_state": ["r²SCAN single point, 12 runs: from 2 s (2 atoms, 2,592 k-points, light settings) to 18 s (4 atoms, 1,600 k-points, spin-polarised, light settings) on 4 vCPUs (AMD EPYC), summing to 93 s.", "r²SCAN single point (8 atoms, 648 k-points, spin-polarised, light settings): 7 s on 16 vCPUs (AMD EPYC).", "r²SCAN relaxation, 4 runs (spin-polarised): from 23 s (4 atoms, 726 k-points, 6 steps) to 60 s (4 atoms, 800 k-points, 11 steps) on 4 vCPUs (AMD EPYC), summing to 2.6 min.", "r²SCAN relaxation, 2 runs (spin-polarised): 24 s (4 atoms, 3,888 k-points, 6 steps) and 36 s (2 atoms, 7,514 k-points, 4 steps) on 16 vCPUs.", "r²SCAN single point with band energies (4 atoms, 3,888 k-points, bands at 355 k-points, spin-polarised): 6 s on 16 vCPUs (AMD EPYC).", "Together these used 36 vCPU-minutes."]}}